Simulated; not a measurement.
{"formula": "Na2Ge3P3", "space_group": "C2/m", "property": "effective masses", "method": {"name": "r²SCAN without spin–orbit coupling or phonons, as the bare bands' conductivity masses, averaged over each edge's carriers at 300 K", "program": "The DFT code and BoltzTraP2 26.3.1", "known_error": "In our tests against HSE06 with spin–orbit coupling, r²SCAN's mean masses were 8% off for the electrons of 12 semiconductors and 13% off for the holes of nine, which were mostly too light."}, "notes": ["A carrier's mass is the harmonic mean over directions.", "The distance to the next band is the least at one k-point, among the states within 0.1 eV of the edge.", "Coordinates of k are in the reciprocal axes of the conventional cell.", "The remaining notes are on the crystal's structure and ground state.", "The gap in r²SCAN is typically 20 to 30% too narrow, by our tests."], "values": {"electron_mass_mₑ": 0.68, "electron_masses_by_direction_mₑ": {"along b": 0.46, "at 14° from [101]": 0.6, "at 11° from [10−1]": 1.8}, "electron_density_of_states_mass_mₑ": 1.2, "effective_density_of_conduction_states_at_300_K_per_cm3": 3.5e+19, "conduction_bottom_at": "near k = (0.01, 0.36, 0.48)", "distance_to_the_next_conduction_band_eV": 0.22, "hole_mass_mₑ": 0.65, "hole_masses_by_direction_mₑ": {"along a": 0.25, "along b": 1.8, "normal to the ab plane": 10}, "hole_density_of_states_mass_mₑ": 2.0, "effective_density_of_valence_states_at_300_K_per_cm3": 6.9e+19, "valence_top_at": "near k = (1, 0.05, 0)", "distance_to_the_next_valence_band_eV": 0.0}, "structure": {"cell": {"a": 17.614, "b": 3.615, "c": 11.374, "beta": 93.06}, "sites": [["Na", "4i", 0.1531, 0, 0.0345], ["Na", "4i", 0.1674, 0, 0.3608], ["Ge", "4i", 0.01, 0, 0.207], ["Ge", "4i", 0.0433, 0, 0.5885], ["Ge", "4i", 0.3273, 0, 0.2376], ["P", "4i", 0.2522, 0, 0.804], ["P", "4i", 0.373, 0, 0.4373], ["P", "4i", 0.4356, 0, 0.1288]], "relaxed_in": "r²SCAN", "starting_structure": "a calculated one from the Open Quantum Materials Database"}, "ground_state": {"method": "r²SCAN", "program": "dft", "energy_above_hull_meV_per_atom": 0, "magnetic_order": "none"}, "run_times": {"this_property": ["r²SCAN single point with band energies, 6 runs (16 atoms, 48 k-points): from 15 s (bands at 245 k-points) to 22 s (bands at 320 k-points) on 16 vCPUs (AMD EPYC), summing to 1.8 min.", "r²SCAN single point with band energies (16 atoms, 48 k-points, bands at 2 k-points): 13 s on 4 vCPUs (AMD EPYC).", "BoltzTraP2, band interpolation and Boltzmann transport (16 atoms, 6 bands, 783 irreducible k-points): 21 s on 4 vCPUs (Intel Xeon).", "Together these used 31 vCPU-minutes."]}}